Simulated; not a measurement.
{"formula": "C6H6N4O8", "space_group": "P-1", "property": "effective masses", "method": {"name": "r²SCAN+rVV10 without spin–orbit coupling or phonons, as the bare bands' conductivity masses, averaged over each edge's carriers at 300 K", "program": "The DFT code and BoltzTraP2 26.3.1"}, "notes": ["A carrier's mass is the harmonic mean over directions.", "The distance to the next band is the least at one k-point, among the states within 0.1 eV of the edge.", "A density-of-states mass gives the effective density of states at 300 K, and can lie under the conductivity mass where a band isn't parabolic.", "Coordinates of k are in the reciprocal axes of the conventional cell.", "The remaining notes are on the crystal's structure and ground state.", "In a crystal of molecules, the gap in r²SCAN+rVV10 was typically 35 to 45% narrower than by G₀W₀ in our tests."], "structure": {"cell": {"a": 6.715, "b": 7.595, "c": 8.58, "alpha": 81.52, "beta": 75.09, "gamma": 79.06}, "sites": [["C", "2i", 0.0466, 0.2728, 0.3494], ["C", "2i", 0.078, 0.54, 0.6991], ["C", "2i", 0.1634, 0.8785, 0.7687], ["C", "2i", 0.268, 0.6776, 0.4752], ["C", "2i", 0.2876, 0.6932, 0.8179], ["C", "2i", 0.4028, 0.7759, 0.5513], ["H", "2i", -0.0149, 0.432, 0.7279], ["H", "2i", 0.1476, 0.977, 0.852], ["H", "2i", 0.2076, 0.2788, 0.3464], ["H", "2i", 0.3394, 0.6907, 0.9279], ["H", "2i", 0.3406, 0.6615, 0.3481], ["H", "2i", 0.4589, 0.1904, 0.5378], ["O", "2i", 0.0629, 0.7725, 0.4886], ["O", "2i", 0.182, 0.8884, 0.1346], ["O", "2i", 0.1991, 0.2514, 0.8766], ["O", "2i", 0.2391, 0.5055, 0.5588], ["O", "2i", 0.2856, 0.9347, 0.6151], ["O", "2i", 0.325, 0.3944, 0.021], ["O", "2i", 0.364, 0.0143, 0.2493], ["O", "2i", 0.463, 0.6679, 0.6862], ["N", "2i", 0.0406, 0.1463, 0.2413], ["N", "2i", 0.1594, 0.553, 0.8376], ["N", "2i", 0.2056, 0.0065, 0.208], ["N", "2i", 0.2362, 0.3874, 0.9151]], "relaxed_in": "r²SCAN+rVV10", "starting_structure": "a measured one from the Crystallography Open Database"}, "values": {"electron_mass_mₑ": 16, "electron_masses_by_direction_mₑ": {"at 24° from [1−11]": 10, "at 7° from [11−1]": 16, "at 8° from [1−1−1]": 30}, "electron_density_of_states_mass_mₑ": 8.6, "effective_density_of_conduction_states_at_300_K_per_cm3": 6.4e+20, "conduction_bottom_at": "zone-boundary point k = (0, 0.5, 0)", "distance_to_the_next_conduction_band_eV": 0.03, "hole_mass_mₑ": 5.8, "hole_masses_by_direction_mₑ": {"at 3° from [110]": 2.2, "at 15° from [1−11]": 27, "at 18° from [10−1]": 46}, "hole_density_of_states_mass_mₑ": 7.9, "effective_density_of_valence_states_at_300_K_per_cm3": 5.6e+20, "valence_top_at": "zone-boundary point k = (0.5, 0, 0.5)", "distance_to_the_next_valence_band_eV": 0.13}, "ground_state": {"method": "r²SCAN+rVV10", "program": "dft", "energy_above_hull_meV_per_atom": 562, "magnetic_order": "none"}, "notes_on_the_results": {"on_the_method": {"known_error": "We have no test on crystals of molecules or on bands as narrow as its electrons' and holes', whose masses depend strongly on the functional, and whose real carriers often hop as small polarons."}}, "run_times": {"this_property": ["r²SCAN+rVV10 single point with band energies, 5 runs (48 atoms, 36 k-points): from 15 s (bands at 74 k-points) to 58 s (bands at 302 k-points) on 16 vCPUs, summing to 3.3 min.", "BoltzTraP2, band interpolation and Boltzmann transport (48 atoms, 5 bands, 416 irreducible k-points): 7 s on 4 vCPUs (AMD EPYC).", "Together these used 53 vCPU-minutes."]}}